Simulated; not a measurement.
{"formula": "Ni2Mo3O8", "space_group": "P6_3mc", "property": "the gap and the moments in HISS, a hybrid with two range separations", "method": {"name": "a middle-range hybrid, starting from the crystal as relaxed in r²SCAN+U (U = 2.4 eV on Ni and 2.7 eV on Mo)", "program": "dft", "run_in": "HISS", "in_general": "HISS has exact exchange only at middle range (Lucero et al., 2012). Spin–orbit coupling and zero-point motion are left out. Allowing for those, in our tests it usually beat HSE06 in main-group semiconductors above 1.5 eV (tetrahedral ones mostly within 0.3), copper and silver halides, and wide-gap ionic crystals, though there it stays too narrow. Narrower gaps were too wide, and transition-metal oxides' by up to 3 eV. The DFT code gives the levels and the moments, and our own scripts find the band edges among them.", "caveats": ["The authors of HISS fitted its three parameters partly to the band gaps of a small set of solids, and this crystal may have been among them."]}, "notes": ["The DFT code calculated the crystal as relaxed in r²SCAN+U, with no atom moved and in its magnetic order, in HISS, which has exact exchange only at middle range, on PBE: at most 36%, where two electrons are 0.8 Å apart, and none where they meet or are far apart."], "values": {"band_gap_by_HISS_in_eV": 3.4, "excess_of_the_least_direct_gap_over_the_band_gap_by_HISS_in_eV": 0.02}, "structure": {"cell": {"a": 5.745, "c": 9.937}, "sites": [["Ni", "2b", "1/3", "2/3", 0], ["Ni", "2b", "1/3", "2/3", 0.438], ["Mo", "6c", 0.1455, 0.8545, 0.7007], ["O", "2a", 0, 0, 0.0584], ["O", "2b", "1/3", "2/3", 0.8027], ["O", "6c", 0.1691, 0.8309, 0.3165], ["O", "6c", 0.4886, 0.5114, 0.5843]], "relaxed_in": "r²SCAN+U (U = 2.4 eV on Ni and 2.7 eV on Mo)", "starting_structure": "a calculated one from the Materials Cloud three-dimensional crystals database, as copied in the data set Massive Atomic Diversity"}, "notes_on_the_results": {"notes": ["Band gap (HISS): 3.40 eV, from the top of the valence bands at M in the minority spin to the bottom of the conduction bands at M in the other. The least direct gap within one spin is 3.42 eV, at M. r²SCAN+U's own gap is 2.25 eV, from M to K, and its least direct gap within one spin is 2.28 eV.", "Moments in HISS: Ni1 1.71 (1.67 before), Ni2 1.74 (1.70 before) μB, with a net moment of 4.00 μB per formula unit."]}, "run_times": {"this_calculation": ["HISS single point with band energies (26 atoms, 48 k-points, bands at 4 k-points, spin-polarised): 8.5 min on 16 vCPUs (Intel Xeon)."]}}